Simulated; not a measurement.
{"formula": "Y2Si2O7", "space_group": "P2_1/c", "property": "orbital make-up of the electronic states", "method": {"name": "r²SCAN, with Löwdin's projections of the states", "program": "our DFT code", "known_error": "In our tests on 61 crystals, our DFT code and VASP agreed within 0.05 eV on a centre and 1 point on a share nine times in ten, but another choice of orbitals often changes a share by 10 to 60% of itself, and typically moves a centre by 0.1 eV, or by 0.3 for an early metal's d and 0.7 for a metal's p."}, "notes": ["Our DFT code projects the states on free atoms' orbitals, made orthogonal by Löwdin's method, and our own script averages over energy, so counts and shares are approximate.", "A shell's centre is the mean energy of the middle 80% of its filled states, over all its element's atoms, and its marks are the means around their 10% and 90% points. Its count includes its share of the bonds, so a formally empty shell has one too.", "What a shell has below the lowest energy that is counted, as in the 2s bands of N, O and F, is left out, so its count can be short.", "Energies are from the valence-band top, and states are counted down to −12 eV. A shell may have gaps between its marks, so its centre is a mean and needn't be a level. Weight in a distant band can pull a mark far out, and the centre too.", "The shares of the highest filled and the lowest empty state are means over any states that are degenerate with them. Those within 0.3 eV can differ, since a flatter band nearby can outweigh that state.", "The d shell of Y is wide enough to take in part of the neighbours' states, so its weight in the filled states can be too high.", "The remaining notes are on the crystal's structure and ground state.", "The gap in r²SCAN is typically 20 to 30% too narrow, by our tests."], "caution": "Some of these results are doubtful; see the notes after them.", "values": {"filled_shells": {"Y 4d": {"electrons_per_atom": 1.1, "centre_eV": -2.67, "lower_mark_eV": -4.7, "upper_mark_eV": -0.8}, "Si 3p": {"electrons_per_atom": 0.9, "centre_eV": -3.85, "lower_mark_eV": -5.9, "upper_mark_eV": -2.1}, "O 2p": {"electrons_per_atom": 5.1, "centre_eV": -2.17, "lower_mark_eV": -4.9, "upper_mark_eV": -0.4}}, "shares_within_0.3_eV_of_the_valence_band_top_percent": {"O 2p": 96, "Y 4d": 2, "the rest": 1}, "shares_within_0.3_eV_of_the_conduction_band_bottom_percent": {"Y 4d": 22, "O 2p": 4, "Si 3p": 3, "the rest": 71}, "shares_of_the_highest_filled_state_percent": {"O 2p": 98, "Y 4d": 1, "the rest": 1}, "shares_of_the_lowest_empty_state_percent": {"Y 4d": 16, "Si 3p": 3, "O 2p": 2, "the rest": 78}}, "structure": {"cell": {"a": 4.701, "b": 10.852, "c": 5.594, "beta": 96.08}, "sites": [["Y", "4e", 0.388, 0.1507, 0.5927], ["Si", "4e", 0.1404, 0.6118, 0.3566], ["O", "2a", 0, 0, 0], ["O", "4e", 0.1179, 0.2018, 0.2512], ["O", "4e", 0.2944, 0.5514, 0.1348], ["O", "4e", 0.3772, 0.6823, 0.5399]], "relaxed_in": "r²SCAN", "starting_structure": "a calculated one from the Materials Project"}, "ground_state": {"method": "r²SCAN", "program": "our DFT code", "energy_above_hull_meV_per_atom": 0, "magnetic_order": "none"}, "notes_on_the_results": {"notes": ["The rest of the states lies in shells that aren't named, such as most elements' outer s, or in no orbital, as between the atoms. At the conduction-band bottom it is so large that the named shells are a poor description. Most metals' empty p shells aren't projected on, so their neighbours' counts and shares take in part of that weight."]}, "run_times": {"this_property": ["Our DFT code, r²SCAN single point with density of states (22 atoms, 90 k-points, 600-point k-mesh for the density of states): 54 s on 16 vCPUs (Intel Xeon)."]}}